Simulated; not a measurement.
{"material": "amorphous AlErO₃ on monolayer MoTe₂", "family": "amorphous insulators on monolayer channels", "design": {"channel": "MoTe2", "host": "Al", "guest": "Er", "share": 0.5, "nitrogen": 0}, "what": "one cell of amorphous AlErO₃", "formula": "Al22Er22O66", "method": "Quenched from the melt with the learned potential PET-MAD, which also gave the vibrations, and relaxed with its cell in r²SCAN (our DFT code). The gap with vibrations is from one snapshot, so its difference from the gap at rest is noisy. A gap is at Γ. It passes over one filled level for every 20 anions, and up to as many empty ones that are spread over fewer than ten atoms. The optical permittivity is from r²SCAN in VASP.", "check_against_measurements": {"summary": "This method failed its check, against 20 barriers for holes by photoemission on MoS₂ and WS₂ of one or more layers. A change of insulator was 1.31 eV off (root mean square), where 0.5 was allowed and predicting no change gives 1.28. The values were 1.0 eV off, and the worst, one each of TiO₂ and ZnO, 2.5 eV. Three changes of channel on silica were 0.95 eV off, against 0.57. Six conduction edges by internal photoemission were from 0.4 eV too low to 1.4 eV too high. These figures are from before hydrogen was tethered to the anions in the melt. The channel's gap, which the barrier for electrons subtracts, is unchecked, as are the density, the permittivity and the bonds.", "properties": {}}, "known_limit": "Where our DFT code holds a lanthanide's 4f shell in the core, it uses pslibrary's PAW files with an added f projector. That projector was set by agreement with VASP, so a repeat in VASP isn't wholly independent.", "caveats": ["The learned potential treated Er as Y. DFT has Er with its 4f shell in the core, so the edges leave out any 4f levels.", "By our own rule, a cell is partly crystallised if its cations' strongest Bragg peak is over half a perfect crystal's. Glassy ones have 0.15 to 0.4 of it, and some lie between.", "The hybrid's gaps of these glasses can miss those of real films by about 2 eV either way. Silica's is 9.9 eV against a measured 8.9 (Afanas'ev and Stesmans, 2000)."], "quench_ps": 13.8, "partly_crystallised": false, "density_g_cm3": 6.057, "optical_permittivity_zz": 3.194, "gap_ev": {"r2scan": 4.211, "hse06": 5.239, "dielectric_dependent_pbe0": 6.577, "dielectric_dependent_pbe0_with_vibrations": 6.299}, "cations": {"Al": {"anions_around": 4.091, "median_bond_angstrom": 1.768}, "Er": {"anions_around": 6.227, "median_bond_angstrom": 2.266}}, "largest_force_left_ev_angstrom": 0.024, "structure_from_learned_potential": {"lattice_angstrom": [[11.485, 0.0, 0.0], [0.0, 11.485, 0.0], [0.0, 0.0, 11.485]], "sites_fractional": [["Er", 0.3375, 0.7548, 0.3947], ["O", 0.6046, 0.6517, 0.0467], ["O", 0.4536, 0.542, 0.5356], ["Er", 0.2003, 0.5011, 0.1589], ["Al", 0.3402, 0.2188, 0.4905], ["Er", 0.9882, 0.4804, 0.8405], ["O", 0.9344, 0.2637, 0.1292], ["Al", 0.6305, 0.7238, 0.9145], ["Al", 0.0487, 0.6735, 0.4471], ["O", 0.7172, 0.309, 0.2147], ["Al", 0.6172, 0.1529, 0.5002], ["O", 0.2528, 0.1524, 0.7956], ["Er", 0.62, 0.4698, 0.512], ["Al", 0.4078, 0.8616, 0.8674], ["Al", 0.255, 0.4156, 0.8813], ["Al", 0.3581, 0.967, 0.2333], ["O", 0.7077, 0.1314, 0.6225], ["Er", 0.8682, 0.871, 0.4027], ["Al", 0.6061, 0.7307, 0.3738], ["O", 0.2007, 0.5354, 0.9666], ["O", 0.1266, 0.3312, 0.8827], ["O", 0.1145, 0.1237, 0.3263], ["O", 0.3008, 0.5517, 0.337], ["Er", 0.539, 0.2414, 0.2416], ["O", 0.0861, 0.5255, 0.4496], ["O", 0.5393, 0.8549, 0.9506], ["Al", 0.9926, 0.419, 0.51], ["O", 0.0749, 0.6418, 0.1776], ["O", 0.9598, 0.8743, 0.7881], ["O", 0.2822, 0.3329, 0.5727], ["O", 0.514, 0.1206, 0.8358], ["O", 0.6734, 0.6219, 0.6268], ["O", 0.6554, 0.2919, 0.4362], ["Er", 0.3672, 0.1604, 0.9684], ["Er", 0.1289, 0.0035, 0.8507], ["Er", 0.6305, 0.026, 0.9805], ["O", 0.0338, 0.43, 0.6593], ["O", 0.5272, 0.1563, 0.0742], ["O", 0.3188, 0.9746, 0.9094], ["O", 0.3712, 0.5755, 0.1159], ["Al", 0.0563, 0.2928, 0.0349], ["O", 0.9097, 0.6824, 0.3828], ["O", 0.512, 0.7803, 0.4821], ["O", 0.7337, 0.7952, 0.8349], ["Er", 0.8032, 0.3819, 0.0654], ["Er", 0.1342, 0.2511, 0.6752], ["O", 0.8409, 0.5485, 0.1783], ["O", 0.3777, 0.3543, 0.9416], ["Er", 0.4506, 0.7551, 0.1002], ["O", 0.0057, 0.4502, 0.0444], ["Al", 0.785, 0.2977, 0.3489], ["O", 0.7818, 0.1028, 0.8723], ["O", 0.0241, 0.7256, 0.5903], ["Al", 0.2266, 0.192, 0.2443], ["O", 0.9685, 0.9311, 0.25], ["O", 0.507, 0.4238, 0.2107], ["Er", 0.6568, 0.2428, 0.7913], ["O", 0.5027, 0.9317, 0.1914], ["O", 0.4431, 0.8719, 0.7219], ["O", 0.8253, 0.5519, 0.7862], ["O", 0.296, 0.8292, 0.1931], ["O", 0.3578, 0.7253, 0.9122], ["O", 0.0261, 0.1327, 0.9824], ["Al", 0.6345, 0.9716, 0.259], ["O", 0.9958, 0.1278, 0.7493], ["O", 0.3442, 0.2376, 0.3377], ["O", 0.6446, 0.3964, 0.6864], ["O", 0.73, 0.0163, 0.1446], ["O", 0.568, 0.6036, 0.8301], ["Al", 0.4312, 0.5445, 0.2564], ["Er", 0.1627, 0.9721, 0.4775], ["Al", 0.9612, 0.5893, 0.0931], ["Er", 0.49, 0.6999, 0.6477], ["O", 0.6083, 0.0832, 0.3601], ["O", 0.1355, 0.7869, 0.3878], ["Al", 0.1524, 0.7711, 0.6627], ["Er", 0.8532, 0.0138, 0.6734], ["O", 0.2442, 0.1182, 0.5565], ["Al", 0.0139, 0.7817, 0.8975], ["O", 0.3268, 0.9503, 0.3822], ["Al", 0.6803, 0.5274, 0.7543], ["O", 0.1848, 0.9207, 0.6695], ["O", 0.8855, 0.3202, 0.8868], ["O", 0.2972, 0.0855, 0.1577], ["Al", 0.2494, 0.6349, 0.8633], ["Er", 0.8343, 0.7285, 0.6927], ["O", 0.2796, 0.5175, 0.7633], ["Al", 0.9938, 0.1517, 0.4177], ["O", 0.6541, 0.3737, 0.9421], ["O", 0.4725, 0.1659, 0.5524], ["Er", 0.5146, 0.4804, 0.0035], ["O", 0.0833, 0.8729, 0.9961], ["O", 0.6849, 0.5986, 0.3786], ["O", 0.9731, 0.0219, 0.5008], ["O", 0.8584, 0.4295, 0.4118], ["Er", 0.9069, 0.0841, 0.1612], ["O", 0.1307, 0.7137, 0.8072], ["O", 0.4909, 0.6847, 0.2803], ["O", 0.7954, 0.8681, 0.5742], ["Al", 0.9205, 0.1742, 0.8756], ["Er", 0.2679, 0.5117, 0.5498], ["Al", 0.8251, 0.5667, 0.3291], ["O", 0.2743, 0.7084, 0.586], ["O", 0.8649, 0.1684, 0.3418], ["O", 0.9494, 0.661, 0.9604], ["Er", 0.3804, 0.0525, 0.6929], ["O", 0.0235, 0.2709, 0.5026], ["O", 0.1791, 0.2996, 0.1393], ["O", 0.6948, 0.8454, 0.3229], ["Er", 0.1077, 0.8261, 0.1802]]}, "structure_after_r2scan": {"lattice_angstrom": [[11.39, -0.147, 0.056], [-0.147, 11.562, -0.012], [0.056, -0.012, 11.096]], "sites_fractional": [["Er", 0.3394, 0.7627, 0.4025], ["O", 0.6031, 0.6558, 0.0573], ["O", 0.4514, 0.5398, 0.5327], ["Er", 0.1996, 0.5044, 0.1703], ["Al", 0.3423, 0.2213, 0.4959], ["Er", 0.9874, 0.4772, 0.8335], ["O", 0.9275, 0.2609, 0.121], ["Al", 0.6305, 0.7238, 0.9191], ["Al", 0.0477, 0.6715, 0.4441], ["O", 0.7146, 0.3149, 0.2088], ["Al", 0.6168, 0.1542, 0.5018], ["O", 0.2537, 0.1527, 0.797], ["Er", 0.6171, 0.4702, 0.515], ["Al", 0.4076, 0.8622, 0.8679], ["Al", 0.2583, 0.4177, 0.8828], ["Al", 0.3593, 0.9718, 0.2298], ["O", 0.7127, 0.1288, 0.622], ["Er", 0.8685, 0.8671, 0.4011], ["Al", 0.6071, 0.7323, 0.3799], ["O", 0.2012, 0.5333, 0.9726], ["O", 0.127, 0.332, 0.8789], ["O", 0.1131, 0.1243, 0.3251], ["O", 0.2967, 0.5571, 0.3437], ["Er", 0.5387, 0.2466, 0.2452], ["O", 0.0847, 0.5251, 0.4378], ["O", 0.5416, 0.8552, 0.9501], ["Al", 0.994, 0.4176, 0.5056], ["O", 0.0764, 0.642, 0.1771], ["O", 0.9646, 0.876, 0.7848], ["O", 0.284, 0.3355, 0.5764], ["O", 0.5173, 0.1195, 0.8325], ["O", 0.6684, 0.6131, 0.6348], ["O", 0.6527, 0.2929, 0.435], ["Er", 0.3737, 0.1637, 0.9627], ["Er", 0.1279, 0.0046, 0.8493], ["Er", 0.6274, 0.0271, 0.9823], ["O", 0.0485, 0.4327, 0.655], ["O", 0.5354, 0.1665, 0.0713], ["O", 0.321, 0.9774, 0.9035], ["O", 0.3714, 0.5763, 0.1207], ["Al", 0.0577, 0.2946, 0.0348], ["O", 0.9091, 0.6839, 0.3773], ["O", 0.5128, 0.7796, 0.4921], ["O", 0.74, 0.7892, 0.8376], ["Er", 0.8047, 0.3822, 0.0574], ["Er", 0.1359, 0.2512, 0.6763], ["O", 0.8379, 0.5448, 0.1722], ["O", 0.3797, 0.356, 0.946], ["Er", 0.4489, 0.756, 0.1034], ["O", 0.0003, 0.4481, 0.0387], ["Al", 0.7847, 0.2977, 0.3449], ["O", 0.7819, 0.0962, 0.8735], ["O", 0.021, 0.7146, 0.5945], ["Al", 0.2283, 0.1957, 0.2438], ["O", 0.9728, 0.9319, 0.2498], ["O", 0.5065, 0.4282, 0.2188], ["Er", 0.6652, 0.2368, 0.7846], ["O", 0.504, 0.9373, 0.1842], ["O", 0.4406, 0.8673, 0.7174], ["O", 0.8261, 0.5409, 0.7815], ["O", 0.2948, 0.8339, 0.1917], ["O", 0.3559, 0.7286, 0.9209], ["O", 0.0295, 0.132, 0.9817], ["Al", 0.6358, 0.9741, 0.2589], ["O", 0.9982, 0.1219, 0.7447], ["O", 0.3478, 0.2409, 0.3383], ["O", 0.6384, 0.3869, 0.6837], ["O", 0.735, 0.0164, 0.1417], ["O", 0.5621, 0.602, 0.8378], ["Al", 0.4317, 0.5482, 0.2665], ["Er", 0.1592, 0.9768, 0.4726], ["Al", 0.9627, 0.5876, 0.0891], ["Er", 0.488, 0.6893, 0.6553], ["O", 0.6045, 0.0866, 0.3579], ["O", 0.136, 0.7903, 0.3918], ["Al", 0.1523, 0.7704, 0.6604], ["Er", 0.8521, 0.0029, 0.6768], ["O", 0.2399, 0.1207, 0.5574], ["Al", 0.0146, 0.7829, 0.8961], ["O", 0.3285, 0.9546, 0.3847], ["Al", 0.6749, 0.5067, 0.7774], ["O", 0.1874, 0.9201, 0.6631], ["O", 0.8798, 0.3139, 0.872], ["O", 0.3012, 0.0919, 0.1534], ["Al", 0.2494, 0.6354, 0.8673], ["Er", 0.8283, 0.7158, 0.6916], ["O", 0.2859, 0.5223, 0.7638], ["Al", 0.9884, 0.1497, 0.4183], ["O", 0.6606, 0.4033, 0.9216], ["O", 0.4717, 0.1639, 0.5584], ["Er", 0.5145, 0.4851, 0.0131], ["O", 0.0819, 0.8768, 0.9982], ["O", 0.6828, 0.6006, 0.3794], ["O", 0.9678, 0.0187, 0.501], ["O", 0.8574, 0.4302, 0.4097], ["Er", 0.912, 0.0806, 0.156], ["O", 0.135, 0.7165, 0.81], ["O", 0.4877, 0.6913, 0.2857], ["O", 0.7948, 0.8582, 0.5756], ["Al", 0.9214, 0.1707, 0.8731], ["Er", 0.2633, 0.5115, 0.5496], ["Al", 0.8219, 0.5661, 0.3269], ["O", 0.274, 0.7041, 0.5859], ["O", 0.8619, 0.1683, 0.3369], ["O", 0.9502, 0.6582, 0.9535], ["Er", 0.3755, 0.0451, 0.692], ["O", 0.0195, 0.2701, 0.5037], ["O", 0.1766, 0.3065, 0.1448], ["O", 0.6944, 0.8495, 0.3246], ["Er", 0.1079, 0.8247, 0.1819]]}, "run_times": ["r²SCAN and HSE06 on the channel in our DFT code, 2 runs (3 to 12 atoms): 17 to 235 s each on 16 vCPUs (AMD EPYC, Intel Xeon).", "melt, quench and vibrations of the glass with PET-MAD, 6 runs (110 atoms): 2,322 to 3,211 s each on 4 vCPUs (AMD EPYC).", "r²SCAN relaxation of the glass in our DFT code, 6 runs (110 atoms): 105 to 1,560 s each on 16 vCPUs (AMD EPYC, Intel Xeon).", "levels of the glass in our DFT code, once with HSE06 and twice with dielectric-dependent PBE0, 6 runs (110 atoms): 203 to 401 s each on 16 vCPUs (AMD EPYC, Intel Xeon).", "melt and quench of the film with PET-MAD, 16 runs (162 atoms): 2,057 to 3,717 s each on 4 vCPUs (AMD EPYC).", "relaxation of the sheet on the film with PET-MAD and D3, 16 runs (198 atoms): 492 to 860 s each on 4 vCPUs (AMD EPYC, Intel Xeon).", "r²SCAN+rVV10 relaxation of the stack in our DFT code, 15 runs (198 atoms): 114 to 372 s each on 16 vCPUs (AMD EPYC, Intel Xeon).", "r²SCAN+rVV10 relaxation of the stack in our DFT code, with no result as it stopped with an error, 2 runs: 229 to 234 s each on 16 vCPUs (AMD EPYC)."]}